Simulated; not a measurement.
{"material": "amorphous GaTaO₄ on GaN", "family": "amorphous insulators on GaN and silicon carbide", "design": {"channel": "GaN", "host": "Ta", "guest": "Ga", "share": 0.5, "nitrogen": 0}, "what": "one periodic stack of amorphous GaTaO₄ and GaN(0001), with two interfaces", "formula": "Ga139Ta19H18N120O85", "method": "Quenched from the melt with the learned potential PET-MAD, and partly relaxed in r²SCAN with the channel's inner planes held. The barriers use this stack's line-up, HSE06 edges for the channel, and dielectric-dependent PBE0 edges for the vibrating glass. The channel is two mirrored halves, whose backs are capped with hydrogen and face each other across a gap.", "check_against_measurements": {"summary": "Barriers for holes were compared with 18 photoemission values from three groups, mostly of simple oxides on GaN. A change of insulator within one group's values was 0.63 eV off, against 1.03 eV for predicting no change, but among the metal oxides alone it was hardly better than predicting no change. Barriers for electrons failed the same check (1.6 eV off, no better than no change), and oxynitrides, the interface's own dipole and the other properties are unchecked.", "properties": {"barrier for holes": {"bar": "missed, with an error in a change of 0.63 eV, where 0.5 was allowed and predicting no change gives 1.03", "least_change_taken_as_resolved": "0.65 eV"}}, "failed": {"barrier for electrons": "an error in a change of 1.63 eV, against a bar of 0.50 and 1.60 for predicting no change"}}, "known_limit": "Against 12 measured cases on GaN and SiC, ten of this method's conduction edges were within about 0.8 eV, as often high as low. MgO's was about 3 eV too low, and that of an oxide of Al and Ti 1.5 eV too high. So a change in the barrier for electrons between insulators was no better than predicting none.", "caveats": ["By our own rule, a cell is partly crystallised if its cations' strongest Bragg peak is over half a perfect crystal's. Glassy ones have 0.15 to 0.4 of it, and some lie between.", "The hybrid's gaps of these glasses can miss those of real films by about 2 eV either way. Silica's is 9.9 eV against a measured 8.9 (Afanas'ev and Stesmans, 2000), and MgO's barriers on GaN are 2.3 eV for holes and 0.1 for electrons, against a measured 1.2 and 2.8 (Supardan and colleagues, 2019)."], "against_photoemission": "This very pair wasn't compared. In the check's Ga₂O₃ on GaN, the insulator's conduction edge over the channel's valence edge is 0.38 eV below one group's measured value, and the barrier for holes is within 0.1 eV of one group's measured value. In the check's Ta₂O₅ on GaN, the insulator's conduction edge over the channel's valence edge is 0.78 eV above one group's measured value, and the barrier for holes is 0.44 eV above one group's measured value. This design may miss by another amount.", "quench_ps": 13.8, "partly_crystallised": false, "strongest_bragg_peak_of_the_cations": 0.181, "barriers_ev": {"electrons": 1.862, "holes": 1.086}, "r2scan_gap_at_one_k_point_ev": 2.002, "largest_force_left_ev_angstrom": 0.081, "structure_from_learned_potential": {"lattice_angstrom": [[9.567, 5.524, 0.0], [-9.567, 5.524, 0.0], [0.0, 0.0, 47.765]], "sites_fractional": [["Ga", 0.9988, 0.5031, 0.5893], ["Ga", 0.166, 0.8379, 0.5871], ["Ga", 0.9986, 0.0036, 0.5856], ["Ga", 0.1648, 0.3379, 0.5877], ["Ga", 0.3368, 0.6705, 0.5902], ["Ga", 0.3317, 0.1711, 0.5845], ["Ga", 0.4972, 0.5027, 0.5871], ["Ga", 0.6684, 0.8398, 0.5858], ["Ga", 0.4951, 0.0022, 0.5884], ["Ga", 0.6682, 0.3417, 0.5883], ["Ga", 0.8324, 0.6706, 0.5855], ["Ga", 0.8315, 0.1707, 0.5865], ["N", 0.1677, 0.6696, 0.5762], ["N", 0.3312, 0.0034, 0.5732], ["N", 0.1648, 0.17, 0.5733], ["N", 0.3324, 0.5042, 0.5737], ["N", 0.5002, 0.8396, 0.5743], ["N", 0.5004, 0.3377, 0.574], ["N", 0.6643, 0.6686, 0.5739], ["N", 0.8333, 0.005, 0.5726], ["N", 0.6624, 0.171, 0.5753], ["N", 0.8351, 0.5044, 0.5735], ["N", 0.9996, 0.8363, 0.5732], ["N", 0.9981, 0.3384, 0.5745], ["Ga", 0.1671, 0.6665, 0.5342], ["Ga", 0.3332, 1.0, 0.5327], ["Ga", 0.1661, 0.1673, 0.5326], ["Ga", 0.3332, 0.5009, 0.5333], ["Ga", 0.4992, 0.8338, 0.5335], ["Ga", 0.5009, 0.3345, 0.5329], ["Ga", 0.666, 0.6666, 0.5329], ["Ga", 0.8332, 0.0005, 0.5324], ["Ga", 0.6655, 0.167, 0.5337], ["Ga", 0.8341, 0.5002, 0.5331], ["Ga", 0.0004, 0.8337, 0.5326], ["Ga", 0.0001, 0.3344, 0.5335], ["N", 0.0, 0.5, 0.5196], ["N", 0.1667, 0.8333, 0.5196], ["N", 0.0, 0.0, 0.5196], ["N", 0.1667, 0.3333, 0.5196], ["N", 0.3333, 0.6667, 0.5196], ["N", 0.3333, 0.1667, 0.5196], ["N", 0.5, 0.5, 0.5196], ["N", 0.6667, 0.8333, 0.5196], ["N", 0.5, 0.0, 0.5196], ["N", 0.6667, 0.3333, 0.5196], ["N", 0.8333, 0.6667, 0.5196], ["N", 0.8333, 0.1667, 0.5196], ["Ga", 0.0, 0.5, 0.4787], ["Ga", 0.1667, 0.8333, 0.4787], ["Ga", 0.0, 0.0, 0.4787], ["Ga", 0.1667, 0.3333, 0.4787], ["Ga", 0.3333, 0.6667, 0.4787], ["Ga", 0.3333, 0.1667, 0.4787], ["Ga", 0.5, 0.5, 0.4787], ["Ga", 0.6667, 0.8333, 0.4787], ["Ga", 0.5, 0.0, 0.4787], ["Ga", 0.6667, 0.3333, 0.4787], ["Ga", 0.8333, 0.6667, 0.4787], ["Ga", 0.8333, 0.1667, 0.4787], ["N", 0.1667, 0.6667, 0.4653], ["N", 0.3333, 1.0, 0.4653], ["N", 0.1667, 0.1667, 0.4653], ["N", 0.3333, 0.5, 0.4653], ["N", 0.5, 0.8333, 0.4653], ["N", 0.5, 0.3333, 0.4653], ["N", 0.6667, 0.6667, 0.4653], ["N", 0.8333, 1.0, 0.4653], ["N", 0.6667, 0.1667, 0.4653], ["N", 0.8333, 0.5, 0.4653], ["N", 0.0, 0.8333, 0.4653], ["N", 1.0, 0.3333, 0.4653], ["Ga", 0.1667, 0.6667, 0.4243], ["Ga", 0.3333, 1.0, 0.4243], ["Ga", 0.1667, 0.1667, 0.4243], ["Ga", 0.3333, 0.5, 0.4243], ["Ga", 0.5, 0.8333, 0.4243], ["Ga", 0.5, 0.3333, 0.4243], ["Ga", 0.6667, 0.6667, 0.4243], ["Ga", 0.8333, 1.0, 0.4243], ["Ga", 0.6667, 0.1667, 0.4243], ["Ga", 0.8333, 0.5, 0.4243], ["Ga", 0.0, 0.8333, 0.4243], ["Ga", 1.0, 0.3333, 0.4243], ["N", 0.0, 0.5, 0.4109], ["N", 0.1667, 0.8333, 0.4109], ["N", 0.0, 0.0, 0.4109], ["N", 0.1667, 0.3333, 0.4109], ["N", 0.3333, 0.6667, 0.4109], ["N", 0.3333, 0.1667, 0.4109], ["N", 0.5, 0.5, 0.4109], ["N", 0.6667, 0.8333, 0.4109], ["N", 0.5, 0.0, 0.4109], ["N", 0.6667, 0.3333, 0.4109], ["N", 0.8333, 0.6667, 0.4109], ["N", 0.8333, 0.1667, 0.4109], ["Ga", 0.0, 0.5, 0.3699], ["Ga", 0.1667, 0.8333, 0.3699], ["Ga", 0.0, 0.0, 0.3699], ["Ga", 0.1667, 0.3333, 0.3699], ["Ga", 0.3333, 0.6667, 0.3699], ["Ga", 0.3333, 0.1667, 0.3699], ["Ga", 0.5, 0.5, 0.3699], ["Ga", 0.6667, 0.8333, 0.3699], ["Ga", 0.5, 0.0, 0.3699], ["Ga", 0.6667, 0.3333, 0.3699], ["Ga", 0.8333, 0.6667, 0.3699], ["Ga", 0.8333, 0.1667, 0.3699], ["N", 0.1667, 0.6667, 0.3565], ["N", 0.3333, 1.0, 0.3565], ["N", 0.1667, 0.1667, 0.3565], ["N", 0.3333, 0.5, 0.3565], ["N", 0.5, 0.8333, 0.3565], ["N", 0.5, 0.3333, 0.3565], ["N", 0.6667, 0.6667, 0.3565], ["N", 0.8333, 1.0, 0.3565], ["N", 0.6667, 0.1667, 0.3565], ["N", 0.8333, 0.5, 0.3565], ["N", 0.0, 0.8333, 0.3565], ["N", 1.0, 0.3333, 0.3565], ["H", 0.3333, 1.0, 0.3352], ["H", 0.1667, 0.1667, 0.3352], ["H", 0.3333, 0.5, 0.3352], ["H", 0.5, 0.8333, 0.3352], ["H", 0.6667, 0.6667, 0.3352], ["H", 0.6667, 0.1667, 0.3352], ["H", 0.8333, 0.5, 0.3352], ["H", 0.0, 0.8333, 0.3352], ["H", 1.0, 0.3333, 0.3352], ["Ga", 0.0052, 0.5008, 0.0023], ["Ga", 0.1674, 0.8296, 0.9999], ["Ga", 0.998, 0.9996, 0.0006], ["Ga", 0.1669, 0.3324, 0.001], ["Ga", 0.332, 0.6635, 0.0011], ["Ga", 0.3309, 0.1617, 0.997], ["Ga", 0.5003, 0.4986, 0.0012], ["Ga", 0.6704, 0.8341, 0.0009], ["Ga", 0.5012, 0.0039, 0.9992], ["Ga", 0.6717, 0.3309, 0.9984], ["Ga", 0.8295, 0.6618, 0.0018], ["Ga", 0.8311, 0.1632, 0.0033], ["N", 0.1691, 0.6673, 0.0152], ["N", 0.3328, 0.9991, 0.013], ["N", 0.1686, 0.1658, 0.013], ["N", 0.3332, 0.4963, 0.0143], ["N", 0.5014, 0.8347, 0.0119], ["N", 0.5013, 0.3292, 0.0111], ["N", 0.6653, 0.6655, 0.0146], ["N", 0.8326, 0.9974, 0.0152], ["N", 0.6654, 0.1661, 0.0143], ["N", 0.8339, 0.4972, 0.014], ["N", 0.9988, 0.8314, 0.0123], ["N", 0.0008, 0.3311, 0.0142], ["Ga", 0.1672, 0.6673, 0.0551], ["Ga", 0.3335, 0.0003, 0.0537], ["Ga", 0.1678, 0.1667, 0.054], ["Ga", 0.3333, 0.4994, 0.0548], ["Ga", 0.5003, 0.8341, 0.0538], ["Ga", 0.5001, 0.3318, 0.0532], ["Ga", 0.6664, 0.6666, 0.0549], ["Ga", 0.8333, 0.9992, 0.0553], ["Ga", 0.6658, 0.1668, 0.0547], ["Ga", 0.8328, 0.4989, 0.0545], ["Ga", 0.0004, 0.8332, 0.054], ["Ga", 0.0006, 0.3333, 0.0549], ["N", 0.0, 0.5, 0.0678], ["N", 0.1667, 0.8333, 0.0678], ["N", 0.0, 0.0, 0.0678], ["N", 0.1667, 0.3333, 0.0678], ["N", 0.3333, 0.6667, 0.0678], ["N", 0.3333, 0.1667, 0.0678], ["N", 0.5, 0.5, 0.0678], ["N", 0.6667, 0.8333, 0.0678], ["N", 0.5, 0.0, 0.0678], ["N", 0.6667, 0.3333, 0.0678], ["N", 0.8333, 0.6667, 0.0678], ["N", 0.8333, 0.1667, 0.0678], ["Ga", 0.0, 0.5, 0.1087], ["Ga", 0.1667, 0.8333, 0.1087], ["Ga", 0.0, 0.0, 0.1087], ["Ga", 0.1667, 0.3333, 0.1087], ["Ga", 0.3333, 0.6667, 0.1087], ["Ga", 0.3333, 0.1667, 0.1087], ["Ga", 0.5, 0.5, 0.1087], ["Ga", 0.6667, 0.8333, 0.1087], ["Ga", 0.5, 0.0, 0.1087], ["Ga", 0.6667, 0.3333, 0.1087], ["Ga", 0.8333, 0.6667, 0.1087], ["Ga", 0.8333, 0.1667, 0.1087], ["N", 0.1667, 0.6667, 0.1221], ["N", 0.3333, 1.0, 0.1221], ["N", 0.1667, 0.1667, 0.1221], ["N", 0.3333, 0.5, 0.1221], ["N", 0.5, 0.8333, 0.1221], ["N", 0.5, 0.3333, 0.1221], ["N", 0.6667, 0.6667, 0.1221], ["N", 0.8333, 1.0, 0.1221], ["N", 0.6667, 0.1667, 0.1221], ["N", 0.8333, 0.5, 0.1221], ["N", 0.0, 0.8333, 0.1221], ["N", 1.0, 0.3333, 0.1221], ["Ga", 0.1667, 0.6667, 0.1631], ["Ga", 0.3333, 1.0, 0.1631], ["Ga", 0.1667, 0.1667, 0.1631], ["Ga", 0.3333, 0.5, 0.1631], ["Ga", 0.5, 0.8333, 0.1631], ["Ga", 0.5, 0.3333, 0.1631], ["Ga", 0.6667, 0.6667, 0.1631], ["Ga", 0.8333, 1.0, 0.1631], ["Ga", 0.6667, 0.1667, 0.1631], ["Ga", 0.8333, 0.5, 0.1631], ["Ga", 0.0, 0.8333, 0.1631], ["Ga", 1.0, 0.3333, 0.1631], ["N", 0.0, 0.5, 0.1765], ["N", 0.1667, 0.8333, 0.1765], ["N", 0.0, 0.0, 0.1765], ["N", 0.1667, 0.3333, 0.1765], ["N", 0.3333, 0.6667, 0.1765], ["N", 0.3333, 0.1667, 0.1765], ["N", 0.5, 0.5, 0.1765], ["N", 0.6667, 0.8333, 0.1765], ["N", 0.5, 0.0, 0.1765], ["N", 0.6667, 0.3333, 0.1765], ["N", 0.8333, 0.6667, 0.1765], ["N", 0.8333, 0.1667, 0.1765], ["Ga", 0.0, 0.5, 0.2175], ["Ga", 0.1667, 0.8333, 0.2175], ["Ga", 0.0, 0.0, 0.2175], ["Ga", 0.1667, 0.3333, 0.2175], ["Ga", 0.3333, 0.6667, 0.2175], ["Ga", 0.3333, 0.1667, 0.2175], ["Ga", 0.5, 0.5, 0.2175], ["Ga", 0.6667, 0.8333, 0.2175], ["Ga", 0.5, 0.0, 0.2175], ["Ga", 0.6667, 0.3333, 0.2175], ["Ga", 0.8333, 0.6667, 0.2175], ["Ga", 0.8333, 0.1667, 0.2175], ["N", 0.1667, 0.6667, 0.2309], ["N", 0.3333, 1.0, 0.2309], ["N", 0.1667, 0.1667, 0.2309], ["N", 0.3333, 0.5, 0.2309], ["N", 0.5, 0.8333, 0.2309], ["N", 0.5, 0.3333, 0.2309], ["N", 0.6667, 0.6667, 0.2309], ["N", 0.8333, 1.0, 0.2309], ["N", 0.6667, 0.1667, 0.2309], ["N", 0.8333, 0.5, 0.2309], ["N", 0.0, 0.8333, 0.2309], ["N", 1.0, 0.3333, 0.2309], ["H", 0.3333, 1.0, 0.2522], ["H", 0.1667, 0.1667, 0.2522], ["H", 0.3333, 0.5, 0.2522], ["H", 0.5, 0.8333, 0.2522], ["H", 0.6667, 0.6667, 0.2522], ["H", 0.6667, 0.1667, 0.2522], ["H", 0.8333, 0.5, 0.2522], ["H", 0.0, 0.8333, 0.2522], ["H", 1.0, 0.3333, 0.2522], ["O", 0.6722, 0.2951, 0.78], ["O", 0.3193, 0.3644, 0.8236], ["O", 0.5779, 0.6782, 0.6754], ["Ga", 0.2794, 0.7969, 0.8219], ["O", 0.2755, 0.8479, 0.8571], ["O", 0.672, 0.3221, 0.8422], ["Ta", 0.7022, 0.8244, 0.6995], ["Ga", 0.4689, 0.813, 0.9064], ["O", 0.9741, 0.5054, 0.6285], ["Ta", 0.3218, 0.037, 0.6465], ["O", 0.1551, 0.9779, 0.6721], ["O", 0.1872, 0.8199, 0.962], ["Ga", 0.8563, 0.5072, 0.9473], ["Ga", 0.0063, 0.8398, 0.7], ["O", 0.7628, 0.6816, 0.9106], ["O", 0.1726, 0.7894, 0.7925], ["O", 0.9575, 0.36, 0.8585], ["Ga", 0.798, 0.5112, 0.8317], ["Ta", 0.4692, 0.8189, 0.7522], ["Ta", 0.0949, 0.999, 0.7631], ["O", 0.3337, 0.1864, 0.6252], ["O", 0.8172, 0.7493, 0.7149], ["O", 0.0631, 0.1515, 0.7634], ["Ga", 0.1502, 0.7122, 0.7578], ["O", 0.194, 0.5214, 0.916], ["Ga", 0.2205, 0.9562, 0.8742], ["O", 0.3154, 0.8072, 0.9207], ["O", 0.6105, 0.9866, 0.917], ["O", 0.0739, 0.0235, 0.7198], ["O", 0.5, 0.521, 0.9626], ["O", 0.518, 0.637, 0.8119], ["Ta", 0.0038, 0.1721, 0.9405], ["O", 0.8042, 0.5188, 0.7547], ["Ga", 0.6357, 0.4609, 0.7774], ["O", 0.9861, 0.1534, 0.6707], ["O", 0.8539, 0.5385, 0.8678], ["O", 0.9218, 0.4861, 0.8087], ["O", 0.3691, 0.685, 0.6274], ["O", 0.6808, 0.8392, 0.6246], ["O", 0.7313, 0.4322, 0.6809], ["O", 0.1696, 0.3338, 0.6252], ["O", 0.0128, 0.5175, 0.9643], ["O", 0.2933, 0.1279, 0.8545], ["O", 0.1581, 0.33, 0.9605], ["O", 0.7005, 0.2781, 0.9061], ["Ta", 0.3197, 0.1908, 0.8184], ["Ta", 0.4842, 0.1555, 0.7693], ["Ga", 0.3338, 0.9671, 0.9419], ["O", 0.8746, 0.8815, 0.6716], ["O", 0.7244, 0.5841, 0.8091], ["O", 0.321, 0.0502, 0.9082], ["Ta", 0.7718, 0.2911, 0.8687], ["O", 0.296, 0.2868, 0.6764], ["Ga", 0.8446, 0.6977, 0.7492], ["O", 0.3104, 0.126, 0.9589], ["O", 0.4952, 0.6682, 0.9219], ["O", 0.1527, 0.0621, 0.802], ["O", 0.4172, 0.0903, 0.8055], ["O", 0.9828, 0.0282, 0.9634], ["O", 0.8831, 0.2554, 0.7598], ["O", 0.3023, 0.6225, 0.9641], ["Ga", 0.8721, 0.4142, 0.7714], ["Ta", 0.6591, 0.6702, 0.9415], ["O", 0.8191, 0.1424, 0.6244], ["O", 0.1051, 0.1437, 0.9141], ["Ta", 0.6131, 0.9173, 0.843], ["O", 0.7849, 0.6169, 0.9636], ["O", 0.6906, 0.3931, 0.6256], ["O", 0.9682, 0.7001, 0.6716], ["O", 0.974, 0.9848, 0.6241], ["Ga", 0.5186, 0.682, 0.6408], ["O", 0.9018, 0.8469, 0.7769], ["Ta", 0.605, 0.2623, 0.6982], ["O", 0.8487, 0.6813, 0.6248], ["Ta", 0.3284, 0.5199, 0.8033], ["O", 0.6917, 0.9599, 0.6741], ["O", 0.8198, 0.1473, 0.9651], ["O", 0.0466, 0.7957, 0.7401], ["O", 0.4864, 0.5023, 0.6266], ["O", 0.4778, 0.887, 0.8178], ["O", 0.9799, 0.6145, 0.9201], ["Ga", 0.9945, 0.8478, 0.6444], ["O", 0.6431, 0.8638, 0.7763], ["O", 0.2929, 0.4344, 0.7664], ["O", 0.4557, 0.3138, 0.785], ["O", 0.3083, 0.8053, 0.7364], ["O", 0.7181, 0.1966, 0.7085], ["Ta", 0.3214, 0.4993, 0.9359], ["O", 0.0992, 0.3681, 0.8003], ["Ga", 0.3234, 0.3505, 0.6402], ["Ta", 0.6992, 0.1547, 0.9353], ["O", 0.0379, 0.867, 0.8828], ["O", 0.5151, 0.0462, 0.9607], ["O", 0.1632, 0.8761, 0.6254], ["O", 0.748, 0.8753, 0.8292], ["O", 0.1214, 0.311, 0.719], ["O", 0.7044, 0.8258, 0.9625], ["O", 0.2858, 0.0617, 0.756], ["Ta", 0.8409, 0.529, 0.647], ["O", 0.5331, 0.7561, 0.7235], ["O", 0.2365, 0.5975, 0.8276], ["O", 0.528, 0.2706, 0.7316], ["O", 0.3611, 0.6812, 0.7778], ["O", 0.0658, 0.5136, 0.7564], ["O", 0.4447, 0.0038, 0.626], ["Ta", 0.1242, 0.1813, 0.6947], ["O", 0.8777, 0.1967, 0.9168], ["O", 0.7156, 0.3311, 0.9597], ["O", 0.6987, 0.0991, 0.8588], ["O", 0.5216, 0.7966, 0.8714], ["O", 0.6494, 0.627, 0.7628], ["O", 0.4539, 0.127, 0.6766], ["Ga", 0.0491, 0.4545, 0.8273], ["Ta", 0.0983, 0.3406, 0.7594], ["Ga", 0.9218, 0.691, 0.8915], ["O", 0.5607, 0.0341, 0.7545], ["Ga", 0.2856, 0.1824, 0.9227], ["O", 0.3582, 0.3684, 0.9185], ["Ta", 0.8289, 0.0104, 0.6466], ["Ga", 0.7499, 0.1114, 0.7388], ["O", 0.7846, 0.9816, 0.7257], ["Ta", 0.7028, 0.7594, 0.7949], ["Ga", 0.157, 0.6535, 0.9385]]}, "structure_after_r2scan": {"lattice_angstrom": [[9.567, 5.524, 0.0], [-9.567, 5.524, 0.0], [0.0, 0.0, 47.765]], "sites_fractional": [["Ga", 0.0002, 0.5027, 0.5892], ["Ga", 0.1674, 0.8384, 0.5875], ["Ga", 0.9988, 0.0023, 0.586], ["Ga", 0.1664, 0.3372, 0.5876], ["Ga", 0.3372, 0.67, 0.5896], ["Ga", 0.3334, 0.171, 0.5843], ["Ga", 0.4977, 0.502, 0.5869], ["Ga", 0.6691, 0.8387, 0.5858], ["Ga", 0.4967, 0.0019, 0.5878], ["Ga", 0.6695, 0.3418, 0.5881], ["Ga", 0.8341, 0.6704, 0.5862], ["Ga", 0.8324, 0.1691, 0.587], ["N", 0.1683, 0.67, 0.5761], ["N", 0.3321, 0.0032, 0.573], ["N", 0.1655, 0.1686, 0.5733], ["N", 0.3331, 0.5036, 0.5734], ["N", 0.5013, 0.8391, 0.574], ["N", 0.5022, 0.3378, 0.5738], ["N", 0.6661, 0.668, 0.574], ["N", 0.8341, 0.0042, 0.5726], ["N", 0.6645, 0.1713, 0.5752], ["N", 0.8368, 0.5047, 0.5736], ["N", 0.0007, 0.8357, 0.5734], ["N", 0.9988, 0.3372, 0.5747], ["Ga", 0.1671, 0.6667, 0.5342], ["Ga", 0.3331, 0.9999, 0.5326], ["Ga", 0.1661, 0.1671, 0.5327], ["Ga", 0.3332, 0.5008, 0.5332], ["Ga", 0.4996, 0.8338, 0.5334], ["Ga", 0.5012, 0.3346, 0.5329], ["Ga", 0.6665, 0.6665, 0.533], ["Ga", 0.8334, 0.0006, 0.5325], ["Ga", 0.666, 0.1672, 0.5337], ["Ga", 0.8343, 0.5005, 0.5332], ["Ga", 0.0004, 0.8336, 0.5329], ["Ga", 0.0001, 0.3343, 0.5336], ["N", 0.0, 0.5, 0.5196], ["N", 0.1667, 0.8333, 0.5196], ["N", 0.0, 0.0, 0.5196], ["N", 0.1667, 0.3333, 0.5196], ["N", 0.3333, 0.6667, 0.5196], ["N", 0.3333, 0.1667, 0.5196], ["N", 0.5, 0.5, 0.5196], ["N", 0.6667, 0.8333, 0.5196], ["N", 0.5, 0.0, 0.5196], ["N", 0.6667, 0.3333, 0.5196], ["N", 0.8333, 0.6667, 0.5196], ["N", 0.8333, 0.1667, 0.5196], ["Ga", 0.0, 0.5, 0.4787], ["Ga", 0.1667, 0.8333, 0.4787], ["Ga", 0.0, 0.0, 0.4787], ["Ga", 0.1667, 0.3333, 0.4787], ["Ga", 0.3333, 0.6667, 0.4787], ["Ga", 0.3333, 0.1667, 0.4787], ["Ga", 0.5, 0.5, 0.4787], ["Ga", 0.6667, 0.8333, 0.4787], ["Ga", 0.5, 0.0, 0.4787], ["Ga", 0.6667, 0.3333, 0.4787], ["Ga", 0.8333, 0.6667, 0.4787], ["Ga", 0.8333, 0.1667, 0.4787], ["N", 0.1667, 0.6667, 0.4653], ["N", 0.3333, 1.0, 0.4653], ["N", 0.1667, 0.1667, 0.4653], ["N", 0.3333, 0.5, 0.4653], ["N", 0.5, 0.8333, 0.4653], ["N", 0.5, 0.3333, 0.4653], ["N", 0.6667, 0.6667, 0.4653], ["N", 0.8333, 1.0, 0.4653], ["N", 0.6667, 0.1667, 0.4653], ["N", 0.8333, 0.5, 0.4653], ["N", 0.0, 0.8333, 0.4653], ["N", 1.0, 0.3333, 0.4653], ["Ga", 0.1667, 0.6667, 0.4243], ["Ga", 0.3333, 1.0, 0.4243], ["Ga", 0.1667, 0.1667, 0.4243], ["Ga", 0.3333, 0.5, 0.4243], ["Ga", 0.5, 0.8333, 0.4243], ["Ga", 0.5, 0.3333, 0.4243], ["Ga", 0.6667, 0.6667, 0.4243], ["Ga", 0.8333, 1.0, 0.4243], ["Ga", 0.6667, 0.1667, 0.4243], ["Ga", 0.8333, 0.5, 0.4243], ["Ga", 0.0, 0.8333, 0.4243], ["Ga", 1.0, 0.3333, 0.4243], ["N", 0.0, 0.5, 0.4109], ["N", 0.1667, 0.8333, 0.4109], ["N", 0.0, 0.0, 0.4109], ["N", 0.1667, 0.3333, 0.4109], ["N", 0.3333, 0.6667, 0.4109], ["N", 0.3333, 0.1667, 0.4109], ["N", 0.5, 0.5, 0.4109], ["N", 0.6667, 0.8333, 0.4109], ["N", 0.5, 0.0, 0.4109], ["N", 0.6667, 0.3333, 0.4109], ["N", 0.8333, 0.6667, 0.4109], ["N", 0.8333, 0.1667, 0.4109], ["Ga", 0.0, 0.5, 0.3699], ["Ga", 0.1667, 0.8333, 0.3699], ["Ga", 0.0, 0.0, 0.3699], ["Ga", 0.1667, 0.3333, 0.3699], ["Ga", 0.3333, 0.6667, 0.3699], ["Ga", 0.3333, 0.1667, 0.3699], ["Ga", 0.5, 0.5, 0.3699], ["Ga", 0.6667, 0.8333, 0.3699], ["Ga", 0.5, 0.0, 0.3699], ["Ga", 0.6667, 0.3333, 0.3699], ["Ga", 0.8333, 0.6667, 0.3699], ["Ga", 0.8333, 0.1667, 0.3699], ["N", 0.1667, 0.6667, 0.3565], ["N", 0.3333, 1.0, 0.3565], ["N", 0.1667, 0.1667, 0.3565], ["N", 0.3333, 0.5, 0.3565], ["N", 0.5, 0.8333, 0.3565], ["N", 0.5, 0.3333, 0.3565], ["N", 0.6667, 0.6667, 0.3565], ["N", 0.8333, 1.0, 0.3565], ["N", 0.6667, 0.1667, 0.3565], ["N", 0.8333, 0.5, 0.3565], ["N", 0.0, 0.8333, 0.3565], ["N", 1.0, 0.3333, 0.3565], ["H", 0.3333, 1.0, 0.3352], ["H", 0.1667, 0.1667, 0.3352], ["H", 0.3333, 0.5, 0.3352], ["H", 0.5, 0.8333, 0.3352], ["H", 0.6667, 0.6667, 0.3352], ["H", 0.6667, 0.1667, 0.3352], ["H", 0.8333, 0.5, 0.3352], ["H", 0.0, 0.8333, 0.3352], ["H", 1.0, 0.3333, 0.3352], ["Ga", 0.0051, 0.4994, 0.0023], ["Ga", 0.1671, 0.828, 0.9998], ["Ga", 0.9978, 0.9981, 0.0003], ["Ga", 0.1665, 0.3305, 0.0008], ["Ga", 0.3316, 0.6617, 0.0008], ["Ga", 0.3306, 0.1598, 0.9969], ["Ga", 0.5001, 0.4969, 0.0011], ["Ga", 0.6706, 0.8326, 0.0004], ["Ga", 0.5006, 0.002, 0.9992], ["Ga", 0.6712, 0.329, 0.9982], ["Ga", 0.829, 0.6599, 0.0016], ["Ga", 0.831, 0.1618, 0.003], ["N", 0.1692, 0.6659, 0.0151], ["N", 0.3326, 0.9976, 0.013], ["N", 0.1684, 0.1643, 0.0129], ["N", 0.3329, 0.4946, 0.0142], ["N", 0.5014, 0.8329, 0.0117], ["N", 0.5012, 0.3277, 0.0111], ["N", 0.6652, 0.6642, 0.0145], ["N", 0.8325, 0.996, 0.015], ["N", 0.6653, 0.1645, 0.0142], ["N", 0.8335, 0.4954, 0.0139], ["N", 0.9985, 0.8298, 0.0122], ["N", 0.0008, 0.3296, 0.0141], ["Ga", 0.1673, 0.6673, 0.055], ["Ga", 0.3334, 0.0001, 0.0537], ["Ga", 0.1677, 0.1665, 0.0539], ["Ga", 0.3331, 0.4992, 0.0547], ["Ga", 0.5004, 0.8339, 0.0536], ["Ga", 0.5, 0.3316, 0.0532], ["Ga", 0.6664, 0.6666, 0.0548], ["Ga", 0.8332, 0.999, 0.0551], ["Ga", 0.6658, 0.1667, 0.0546], ["Ga", 0.8327, 0.4988, 0.0545], ["Ga", 0.0002, 0.8331, 0.0539], ["Ga", 0.0006, 0.3331, 0.0548], ["N", 0.0, 0.5, 0.0678], ["N", 0.1667, 0.8333, 0.0678], ["N", 0.0, 0.0, 0.0678], ["N", 0.1667, 0.3333, 0.0678], ["N", 0.3333, 0.6667, 0.0678], ["N", 0.3333, 0.1667, 0.0678], ["N", 0.5, 0.5, 0.0678], ["N", 0.6667, 0.8333, 0.0678], ["N", 0.5, 0.0, 0.0678], ["N", 0.6667, 0.3333, 0.0678], ["N", 0.8333, 0.6667, 0.0678], ["N", 0.8333, 0.1667, 0.0678], ["Ga", 0.0, 0.5, 0.1087], ["Ga", 0.1667, 0.8333, 0.1087], ["Ga", 0.0, 0.0, 0.1087], ["Ga", 0.1667, 0.3333, 0.1087], ["Ga", 0.3333, 0.6667, 0.1087], ["Ga", 0.3333, 0.1667, 0.1087], ["Ga", 0.5, 0.5, 0.1087], ["Ga", 0.6667, 0.8333, 0.1087], ["Ga", 0.5, 0.0, 0.1087], ["Ga", 0.6667, 0.3333, 0.1087], ["Ga", 0.8333, 0.6667, 0.1087], ["Ga", 0.8333, 0.1667, 0.1087], ["N", 0.1667, 0.6667, 0.1221], ["N", 0.3333, 1.0, 0.1221], ["N", 0.1667, 0.1667, 0.1221], ["N", 0.3333, 0.5, 0.1221], ["N", 0.5, 0.8333, 0.1221], ["N", 0.5, 0.3333, 0.1221], ["N", 0.6667, 0.6667, 0.1221], ["N", 0.8333, 1.0, 0.1221], ["N", 0.6667, 0.1667, 0.1221], ["N", 0.8333, 0.5, 0.1221], ["N", 0.0, 0.8333, 0.1221], ["N", 1.0, 0.3333, 0.1221], ["Ga", 0.1667, 0.6667, 0.1631], ["Ga", 0.3333, 1.0, 0.1631], ["Ga", 0.1667, 0.1667, 0.1631], ["Ga", 0.3333, 0.5, 0.1631], ["Ga", 0.5, 0.8333, 0.1631], ["Ga", 0.5, 0.3333, 0.1631], ["Ga", 0.6667, 0.6667, 0.1631], ["Ga", 0.8333, 1.0, 0.1631], ["Ga", 0.6667, 0.1667, 0.1631], ["Ga", 0.8333, 0.5, 0.1631], ["Ga", 0.0, 0.8333, 0.1631], ["Ga", 1.0, 0.3333, 0.1631], ["N", 0.0, 0.5, 0.1765], ["N", 0.1667, 0.8333, 0.1765], ["N", 0.0, 0.0, 0.1765], ["N", 0.1667, 0.3333, 0.1765], ["N", 0.3333, 0.6667, 0.1765], ["N", 0.3333, 0.1667, 0.1765], ["N", 0.5, 0.5, 0.1765], ["N", 0.6667, 0.8333, 0.1765], ["N", 0.5, 0.0, 0.1765], ["N", 0.6667, 0.3333, 0.1765], ["N", 0.8333, 0.6667, 0.1765], ["N", 0.8333, 0.1667, 0.1765], ["Ga", 0.0, 0.5, 0.2175], ["Ga", 0.1667, 0.8333, 0.2175], ["Ga", 0.0, 0.0, 0.2175], ["Ga", 0.1667, 0.3333, 0.2175], ["Ga", 0.3333, 0.6667, 0.2175], ["Ga", 0.3333, 0.1667, 0.2175], ["Ga", 0.5, 0.5, 0.2175], ["Ga", 0.6667, 0.8333, 0.2175], ["Ga", 0.5, 0.0, 0.2175], ["Ga", 0.6667, 0.3333, 0.2175], ["Ga", 0.8333, 0.6667, 0.2175], ["Ga", 0.8333, 0.1667, 0.2175], ["N", 0.1667, 0.6667, 0.2309], ["N", 0.3333, 1.0, 0.2309], ["N", 0.1667, 0.1667, 0.2309], ["N", 0.3333, 0.5, 0.2309], ["N", 0.5, 0.8333, 0.2309], ["N", 0.5, 0.3333, 0.2309], ["N", 0.6667, 0.6667, 0.2309], ["N", 0.8333, 1.0, 0.2309], ["N", 0.6667, 0.1667, 0.2309], ["N", 0.8333, 0.5, 0.2309], ["N", 0.0, 0.8333, 0.2309], ["N", 1.0, 0.3333, 0.2309], ["H", 0.3333, 1.0, 0.2522], ["H", 0.1667, 0.1667, 0.2522], ["H", 0.3333, 0.5, 0.2522], ["H", 0.5, 0.8333, 0.2522], ["H", 0.6667, 0.6667, 0.2522], ["H", 0.6667, 0.1667, 0.2522], ["H", 0.8333, 0.5, 0.2522], ["H", 0.0, 0.8333, 0.2522], ["H", 1.0, 0.3333, 0.2522], ["O", 0.6651, 0.273, 0.7799], ["O", 0.3136, 0.3443, 0.8231], ["O", 0.5702, 0.666, 0.6748], ["Ga", 0.2723, 0.7768, 0.822], ["O", 0.2719, 0.835, 0.8569], ["O", 0.6677, 0.3063, 0.8424], ["Ta", 0.6952, 0.8084, 0.6994], ["Ga", 0.4654, 0.8055, 0.9064], ["O", 0.9779, 0.5032, 0.6285], ["Ta", 0.3296, 0.0418, 0.6461], ["O", 0.1597, 0.0009, 0.6696], ["O", 0.1851, 0.8156, 0.962], ["Ga", 0.8544, 0.5023, 0.9474], ["Ga", 0.9914, 0.8126, 0.7032], ["O", 0.7586, 0.6731, 0.9103], ["O", 0.1648, 0.7667, 0.7924], ["O", 0.9483, 0.3396, 0.8579], ["Ga", 0.7958, 0.4946, 0.8318], ["Ta", 0.4624, 0.7976, 0.7524], ["Ta", 0.0854, 0.9741, 0.764], ["O", 0.3435, 0.1908, 0.6246], ["O", 0.803, 0.7244, 0.7153], ["O", 0.0519, 0.1242, 0.7636], ["Ga", 0.1426, 0.687, 0.758], ["O", 0.1902, 0.5149, 0.916], ["Ga", 0.2176, 0.9431, 0.8745], ["O", 0.3125, 0.802, 0.9204], ["O", 0.608, 0.9781, 0.9168], ["O", 0.0681, 0.9962, 0.7195], ["O", 0.4983, 0.5153, 0.9624], ["O", 0.5072, 0.6156, 0.8124], ["Ta", 0.0018, 0.1679, 0.9402], ["O", 0.7956, 0.4954, 0.7541], ["Ga", 0.628, 0.4366, 0.7774], ["O", 0.9882, 0.1442, 0.6699], ["O", 0.8532, 0.5302, 0.8676], ["O", 0.9158, 0.4671, 0.8081], ["O", 0.367, 0.6827, 0.6268], ["O", 0.6783, 0.834, 0.6244], ["O", 0.7413, 0.4277, 0.6815], ["O", 0.1711, 0.3289, 0.6249], ["O", 0.011, 0.5135, 0.9643], ["O", 0.2897, 0.1133, 0.8547], ["O", 0.1566, 0.3254, 0.9604], ["O", 0.6919, 0.2642, 0.9058], ["Ta", 0.3131, 0.1707, 0.8185], ["Ta", 0.4751, 0.1334, 0.7691], ["Ga", 0.3314, 0.9617, 0.9419], ["O", 0.867, 0.8692, 0.6719], ["O", 0.7162, 0.5611, 0.809], ["O", 0.3166, 0.0431, 0.9083], ["Ta", 0.764, 0.2698, 0.8686], ["O", 0.2985, 0.2849, 0.6766], ["Ga", 0.8304, 0.6737, 0.7503], ["O", 0.3107, 0.1231, 0.9588], ["O", 0.4931, 0.6617, 0.9219], ["O", 0.1457, 0.0387, 0.8024], ["O", 0.4082, 0.0687, 0.8053], ["O", 0.9834, 0.0244, 0.9631], ["O", 0.8761, 0.2333, 0.7597], ["O", 0.3009, 0.6194, 0.9639], ["Ga", 0.8653, 0.3925, 0.7712], ["Ta", 0.6574, 0.6647, 0.9414], ["O", 0.816, 0.1346, 0.6246], ["O", 0.1036, 0.1417, 0.9137], ["Ta", 0.6029, 0.8966, 0.8429], ["O", 0.7831, 0.6121, 0.9636], ["O", 0.696, 0.3942, 0.6255], ["O", 0.9805, 0.7052, 0.6721], ["O", 0.9682, 0.9769, 0.624], ["Ga", 0.5158, 0.6793, 0.6405], ["O", 0.8922, 0.8238, 0.7772], ["Ta", 0.6101, 0.2581, 0.699], ["O", 0.8558, 0.6796, 0.6254], ["Ta", 0.3154, 0.4959, 0.8028], ["O", 0.6863, 0.9475, 0.6743], ["O", 0.8204, 0.1448, 0.9649], ["O", 0.0348, 0.769, 0.741], ["O", 0.4857, 0.5008, 0.6262], ["O", 0.4704, 0.867, 0.8169], ["O", 0.9773, 0.6083, 0.9201], ["Ga", 1.0, 0.8508, 0.6459], ["O", 0.6342, 0.8389, 0.776], ["O", 0.2833, 0.4094, 0.766], ["O", 0.4471, 0.2912, 0.7847], ["O", 0.3006, 0.7837, 0.7366], ["O", 0.7154, 0.1826, 0.7087], ["Ta", 0.3188, 0.4943, 0.9358], ["O", 0.0926, 0.3479, 0.7998], ["Ga", 0.3248, 0.3497, 0.6408], ["Ta", 0.6958, 0.1468, 0.9353], ["O", 0.0346, 0.8569, 0.8825], ["O", 0.5124, 0.0397, 0.9606], ["O", 0.1679, 0.8795, 0.6257], ["O", 0.738, 0.8547, 0.8292], ["O", 0.1161, 0.2769, 0.7193], ["O", 0.7024, 0.8215, 0.9621], ["O", 0.278, 0.0375, 0.7561], ["Ta", 0.8451, 0.5256, 0.6472], ["O", 0.5251, 0.7371, 0.7231], ["O", 0.227, 0.5776, 0.8273], ["O", 0.5248, 0.2553, 0.732], ["O", 0.3528, 0.6566, 0.7774], ["O", 0.0576, 0.4893, 0.7554], ["O", 0.4488, 0.0062, 0.6249], ["Ta", 0.1255, 0.155, 0.6925], ["O", 0.8744, 0.1905, 0.9162], ["O", 0.7135, 0.3259, 0.9595], ["O", 0.6892, 0.079, 0.8582], ["O", 0.5086, 0.7779, 0.8714], ["O", 0.638, 0.602, 0.7631], ["O", 0.4617, 0.1287, 0.6761], ["Ga", 0.0409, 0.4326, 0.8267], ["Ta", 0.0902, 0.314, 0.7579], ["Ga", 0.9171, 0.6811, 0.8913], ["O", 0.5526, 0.0129, 0.7543], ["Ga", 0.2823, 0.1767, 0.9227], ["O", 0.3553, 0.3634, 0.9185], ["Ta", 0.8259, 0.0036, 0.6473], ["Ga", 0.7408, 0.0915, 0.739], ["O", 0.7776, 0.9633, 0.7256], ["Ta", 0.6888, 0.7327, 0.7961], ["Ga", 0.1547, 0.6483, 0.9385]]}, "definitions": "The barrier for holes is the channel's valence edge less the insulator's, and that for electrons is the insulator's conduction edge less the channel's. By our own rule, the glass's valence edge passes over one filled level for every 20 anions, which in oxides usually puts it 0.2 to 0.7 eV under the highest, and with nitrogen can put it further. Its conduction edge passes over up to as many empty levels that are spread over fewer than ten atoms.", "run_times": ["r²SCAN and HSE06 on the channel's crystal (4 atoms): 11 s on 16 vCPUs (Intel Xeon).", "melt, quench and vibrations of the glass with PET-MAD, 6 runs (108 atoms): 844 to 2,031 s each on 4 vCPUs (AMD EPYC, Intel Xeon).", "r²SCAN relaxation of the glass in the DFT code, 6 runs (108 atoms): 240 to 804 s each on 16 vCPUs (Intel Xeon).", "levels of the glass in the DFT code, once with HSE06 and twice with dielectric-dependent PBE0, 6 runs (108 atoms): 446 to 953 s each on 16 vCPUs (Intel Xeon).", "melt and quench of the insulator on the channel with PET-MAD, 10 runs (291 atoms): 740 to 1,385 s each on 16 vCPUs (AMD EPYC, Intel Xeon).", "r²SCAN relaxation of the stack in the DFT code, 10 runs (381 atoms): 376 to 1,028 s each on 16 vCPUs (AMD EPYC, Intel Xeon)."]}